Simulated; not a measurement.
{"formula": "SnSe0.375Te0.625", "space_group": "Pnma", "property": "random alloy", "of": {"alloy": "SnSe1-xTex", "x": 0.625}, "method": {"name": "r²SCAN+rVV10 on a special quasirandom cell of 80 atoms, at 0 K and without the entropy of mixing; the gap is HSE06's without spin–orbit coupling, self-consistent on one k-point, plus what a dense mesh adds in the end members, and with degenerate band edges averaged", "program": "Our DFT code, and icet 4.0 for the arrangement", "known_error": "In our tests on 27 semiconductors to which it gave under 1 eV, HSE06 missed the measured gap by 0.2 eV on average; in 15 alloys, mostly of tetrahedral semiconductors, its bowing was 0.2 eV off on average."}, "notes": ["A point with no name holds a band edge of an end member, and in the alloy may lie on a valley's slope.", "The distances are means over each shared site's 3 nearest atoms.", "The formation energy is relative to grey Sn, trigonal Te and trigonal Se.", "Coordinates of k are in the reciprocal axes of the conventional cell."], "values": {"band_gap_eV": 0.8, "band_gap_with_spin_orbit_eV": 0.73, "gap_type": "indirect", "valence_top_at": "near k = (0, 0, 0.37)", "conduction_bottom_at": "Γ", "least_direct_gap_eV": 1.16, "gaps_to_the_conduction_edge_at_other_points_eV": {"near k = (0, 0.32, 0)": 0.98, "near k = (0, 0.3, 0.24)": 1.02, "near k = (0, 0.22, 0)": 1.13, "near k = (0, 0.43, 0.1)": 1.21}, "bowing_at_this_x_eV": 0.05, "end_members_gaps_in_this_structure_eV": {"SnSe": 1.04, "SnTe": 0.47}, "mixing_energy_meV_per_atom": 10.7, "interaction_parameter_eV_per_shared_site": 0.091, "formation_energy_eV_per_atom": -0.338, "density_g_per_cm3": 6.21, "volume_Å3_per_atom": 30.5, "volume_above_vegards_law_percent": 0.8, "mean_nearest_neighbour_distances_Å": {"Sn–Se": 2.78, "Sn–Te": 2.96}}, "structure": {"cell": {"a": 11.99, "b": 4.308, "c": 4.724}, "sites": [["Sn", "4c", 0.1188, 0.25, 0.1018], [{"Se": 0.375, "Te": 0.625}, "4c", 0.3557, 0.25, 0.0083]], "relaxed_in": "r²SCAN+rVV10", "starting_structure": "one between the relaxed SnSe and SnTe, both begun in the structure of SnSe, which is a calculated one from the Materials Project"}, "ground_state": {"method": "r²SCAN+rVV10", "program": "our DFT code", "energy_above_hull_meV_per_atom": 19}, "repeats": [{"of": "a random alloy's supercell", "report": ["VASP and our DFT code each calculated the alloy's cell and its end members' again in r²SCAN+rVV10, with the atoms held. The cell had fewer k-points than for its values, whose error the two codes share.", "VASP's mixing energy is 0.1 meV per atom lower, and its forces on the cell differ by up to 0.02 eV/Å.", "On those k-points the cell's gap is 0.62 eV in VASP, and 0.62 in our DFT code. HSE06 wasn't repeated."], "run_times": {"this_calculation": ["Our DFT code, r²SCAN+rVV10 single point with band energies (80 atoms, 1 k-point, bands at 2 k-points): 36 s on 16 vCPUs (AMD EPYC).", "Our DFT code, r²SCAN+rVV10 single point with band energies, 2 runs (8 atoms, bands at 2 k-points): 9 s (168 k-points) and 14 s (192 k-points) on 4 vCPUs (AMD EPYC)."]}}], "notes_on_the_results": {"notes": ["The gap with spin–orbit coupling is HSE06's, less the 0.07 eV that the coupling takes from r²SCAN+rVV10's gap in this cell.", "The bowing is of the gap from near k = (0, 0, 0.37) to Γ, which is 1.37 eV in SnSe and 0.48 in SnTe.", "Among measured and predicted phases the hull is of SnTe (Fm-3m) and SnSe (Pnma), and lies 8 meV per atom below the end members in this structure, from which the mixing energy is taken.", "The structure is the supercell's average, in SnSe's symmetry, and the atoms lie up to 0.20 Å from its sites. A learned potential took the relaxation's first steps, and DFT finished it."]}, "run_times": {"this_property": ["Our DFT code, r²SCAN+rVV10 single point, 2 runs (8 atoms): 6 s (32 k-points) and 21 s (40 k-points, spin-polarised) on 4 vCPUs (Intel Xeon).", "Our DFT code, r²SCAN+rVV10 relaxation (8 atoms, 40 k-points, 9 steps): 10 s on 4 vCPUs (AMD EPYC).", "Our DFT code, r²SCAN+rVV10 relaxation (8 atoms, 192 k-points, 8 steps): 10 s on 16 vCPUs (AMD EPYC).", "Our DFT code, r²SCAN+rVV10 single point with band energies, 2 runs: 4 s (8 atoms, 48 k-points, bands at 84 k-points) and 1.8 min (80 atoms, 1 k-point, bands at 10 k-points) on 16 vCPUs.", "Our DFT code, r²SCAN+rVV10 single point with band energies, 5 runs (8 atoms): from 7 s (48 k-points, bands at 6 k-points) to 28 s (48 k-points, bands at 37 k-points) on 4 vCPUs (Intel Xeon), summing to 62 s.", "Our DFT code, r²SCAN+rVV10+SOC single point with band energies, 2 runs: 5 s (8 atoms, 32 k-points, bands at 14 k-points) and 2.0 min (80 atoms, 1 k-point, bands at 2 k-points) on 16 vCPUs.", "Our DFT code, r²SCAN+rVV10+SOC single point with band energies, 2 runs (8 atoms, 10 k-points, bands at 8 k-points): 22 to 24 s each on 4 vCPUs (Intel Xeon).", "The learned potential PET-MAD, first guess at the structure, which DFT may not use (8 atoms): 16 s on 4 vCPUs (AMD EPYC).", "Our DFT code, r²SCAN+rVV10 single point, 5 runs (8 atoms): from 6 s (50 k-points, light settings) to 13 s (80 k-points) on 4 vCPUs (AMD EPYC), summing to 49 s.", "Our DFT code, r²SCAN+rVV10 relaxation, 3 runs: from 13 s (8 atoms, 72 k-points, 9 steps) to 3.6 min (80 atoms, 2×2×2 k-mesh, 6 steps) on 16 vCPUs (AMD EPYC), summing to 4.1 min.", "Our DFT code, r²SCAN+rVV10 single point with band energies (8 atoms, 100 k-points, bands at 121 k-points): 9 s on 16 vCPUs (AMD EPYC).", "Our DFT code, r²SCAN+rVV10 single point with band energies, 3 runs (8 atoms, 100 k-points): from 8 s to 11 s (both of those: bands at 10 k-points) on 4 vCPUs (AMD EPYC), summing to 28 s.", "The learned potential PET-MAD, relaxations of the shaken end members, with the choice of their supercell (80 atoms): 45 s on 4 vCPUs (AMD EPYC).", "Our DFT code, HSE06 single point with band energies, 4 runs (8 atoms, bands at 8 k-points): from 34 s to 91 s (both of those: 72 k-points) on 16 vCPUs (Intel Xeon), summing to 3.7 min.", "icet and the learned potential PET-MAD, search for a special quasirandom structure, and its relaxation to start DFT from (80 atoms): 52 s on 4 vCPUs (AMD EPYC).", "Our DFT code, HSE06 single point with unfolded bands (80 atoms, 1 k-point, bands at 6 k-points): 46 min on 32 vCPUs (AMD EPYC).", "Our DFT code, HSE06 single point with unfolded bands (80 atoms, 1 k-point, bands at 2 k-points): 40 min on 60 vCPUs (Intel Xeon).", "Together these used 68 vCPU-hours.", "Of these, the runs added for a random alloy's supercell (methods run: r²SCAN+rVV10, a learned potential, HSE06, r²SCAN+rVV10+SOC) used 68 vCPU-hours.", "A calculation may also rest on runs that weren't added for it.", "Its runs, timed or not, include those on its pure end members."]}}